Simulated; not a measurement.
{"formula": "Sr4Bi11", "space_group": "P-1", "property": "orbital make-up of the electronic states", "method": {"name": "r²SCAN+rVV10, with Löwdin's projections of the states", "program": "our DFT code", "known_error": "In our tests on 61 crystals, our DFT code and VASP agreed within 0.05 eV on a centre and 1 point on a share nine times in ten, but another choice of orbitals often changes a share by 10 to 60% of itself, and typically moves a centre by 0.1 eV, or by 0.3 for an early metal's d and 0.7 for a metal's p."}, "notes": ["Our DFT code projects the states on free atoms' orbitals, made orthogonal by Löwdin's method, and our own script averages over energy, so counts and shares are approximate.", "A shell's centre is the mean energy of the middle 80% of its filled states, over all its element's atoms, and its marks are the means around their 10% and 90% points. Its count includes its share of the bonds, so a formally empty shell has one too.", "Energies are from the Fermi level, and states are counted down to −17 eV. A shell may have gaps between its marks, so its centre is a mean and needn't be a level. Weight in a distant band can pull a mark far out, and the centre too.", "Densities of states are of both spins, and are converged to about 5%, except beside narrow peaks and in dips. Those at the Fermi level are averaged over about 0.1 eV, so beside a steep edge they take in its tail.", "The rest of the states lies in shells that aren't named, such as most elements' outer s, or in no orbital, as between the atoms. Most metals' empty p shells aren't projected on, so their neighbours' counts and shares take in part of that weight.", "The empty d shell of Sr is projected on for the shares, and not for the counts.", "The d shell of Sr is wide enough to take in part of the neighbours' states, so its weight at the Fermi level can be too high.", "These states are calculated without spin–orbit coupling, which would split Bi 6p."], "structure": {"cell": {"a": 6.567, "b": 8.666, "c": 9.233, "alpha": 98.04, "beta": 104.12, "gamma": 91.94}, "sites": [["Sr", "2i", 0.1812, 0.3807, 0.1986], ["Sr", "2i", 0.3739, 0.9593, 0.7641], ["Bi", "1a", 0, 0, 0], ["Bi", "2i", 0.092, 0.2825, 0.8072], ["Bi", "2i", 0.1636, 0.0363, 0.3789], ["Bi", "2i", 0.2343, 0.5535, 0.6245], ["Bi", "2i", 0.3939, 0.6649, -0.0008], ["Bi", "2i", 0.4344, 0.7332, 0.3975]], "relaxed_in": "r²SCAN+rVV10", "starting_structure": "a calculated one from the Alexandria database"}, "values": {"filled_shells": {"Bi 6s": {"electrons_per_atom": 1.9, "centre_eV": -10.79, "lower_mark_eV": -12.4, "upper_mark_eV": -6.8}, "Bi 6p": {"electrons_per_atom": 3.5, "centre_eV": -2.46, "lower_mark_eV": -5.4, "upper_mark_eV": -0.6}}, "states_at_the_fermi_level_per_eV_per_atom": 0.47, "mean_states_per_eV_per_atom_in_ranges_from_the_fermi_level": {"−1.5 to 0 eV": 0.58, "−0.3 to 0 eV": 0.49, "0 to 0.3 eV": 0.41, "0 to 1.5 eV": 0.51}, "shares_at_the_fermi_level_percent": {"Bi 6p": 74, "Sr 4d": 16, "Bi 6s": 5, "the rest": 5}, "states_at_the_fermi_level_per_eV_per_atom_of_its_element": {"Sr 4d": 0.28, "Bi 6s": 0.032, "Bi 6p": 0.47}}, "ground_state": {"method": "r²SCAN+rVV10", "program": "our DFT code", "energy_above_hull_meV_per_atom": 107, "magnetic_order": "none"}, "notes_on_the_results": {"notes": ["Within 1.5 eV of the Fermi level the density of states, per eV and atom and averaged over about 0.1 eV, is highest (0.67) at −1.25 eV. Within 1.5 eV of the Fermi level it is lowest (0.38) at +0.15 eV."]}, "run_times": {"this_property": ["Our DFT code, r²SCAN+rVV10 single point with density of states, 2 runs (15 atoms, 96 k-points, 704-point k-mesh for the density of states): 91 s to 2.0 min each on 16 vCPUs (AMD EPYC).", "Of these, the runs added for the analysis of the shells (methods run: r²SCAN+rVV10) used 24 vCPU-minutes.", "Of these, the runs added for the analysis of the Fermi level (methods run: r²SCAN+rVV10) used 32 vCPU-minutes.", "A calculation may also rest on runs that weren't added for it."]}}